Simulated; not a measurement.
{"formula": "C16H17NO", "space_group": "Pc", "property": "Bader charges", "method": {"name": "r²SCAN+rVV10, with Bader's analysis of the density", "program": "our DFT code", "known_error": "In our tests on over 100 crystals, our DFT code's and VASP's mean charges of an element differed by 0.01 e in the median, and by about 0.3 e at most, in perchlorates, where our DFT code's match a calculation with all the electrons."}, "notes": ["Sites are numbered by element in the order of the structure's list, and are given only where an element's atoms differ by 0.05 e or more.", "A Bader charge is not an oxidation state: in a salt it's usually smaller, and in an alloy it also counts how the atoms share the space.", "Our own script averages the atoms' charges, and gives any maximum of the density on a bond between two like atoms of a non-metal or metalloid to those atoms.", "The remaining notes are on the crystal's structure and ground state.", "In a crystal of molecules, the gap in r²SCAN+rVV10 was typically 35 to 45% narrower than by G₀W₀ in our tests."], "structure": {"cell": {"a": 5.497, "b": 4.894, "c": 22.8, "beta": 98.2}, "sites": [["C", "2a", 0, 0.0261, 0], ["C", "2a", 0.0063, 0.0732, 0.6907], ["C", "2a", 0.1076, 0.2065, 0.5927], ["C", "2a", 0.1302, 0.4892, 0.8311], ["C", "2a", 0.1465, 0.3816, 0.7756], ["C", "2a", 0.1817, 0.1179, 0.4767], ["C", "2a", 0.2955, 0.3499, 0.5703], ["C", "2a", 0.3285, 0.3078, 0.5109], ["C", "2a", 0.4605, 0.4577, 0.1084], ["C", "2a", 0.5181, 0.4685, 0.4845], ["C", "2a", 0.6016, 0.1088, 0.255], ["C", "2a", 0.7744, 0.2096, 0.8365], ["C", "2a", 0.7886, 0.0967, 0.7808], ["C", "2a", 0.9422, 0.404, 0.8616], ["C", "2a", 0.9602, 0.0193, 0.5578], ["C", "2a", 0.9777, 0.1875, 0.7501], ["H", "2a", 0.064, 0.4618, 0.6637], ["H", "2a", 0.2092, 0.0823, 0.4311], ["H", "2a", 0.2624, 0.3596, 0.3502], ["H", "2a", 0.2937, 0.447, 0.752], ["H", "2a", 0.4051, 0.2446, 0.1], ["H", "2a", 0.4602, 0.5031, 0.6555], ["H", "2a", 0.4776, 0.3126, 0.9854], ["H", "2a", 0.4475, 0.1125, 0.2803], ["H", "2a", 0.5234, 0.4081, 0.4387], ["H", "2a", 0.5307, 0.0628, 0.2089], ["H", "2a", 0.6497, 0.4768, 0.0998], ["H", "2a", 0.702, 0.4386, 0.509], ["H", "2a", 0.6259, 0.1452, 0.8601], ["H", "2a", 0.6829, 0.3127, 0.2555], ["H", "2a", 0.8146, 0.0852, 0.0759], ["H", "2a", 0.8861, 0.1706, 0.9726], ["H", "2a", 0.9266, 0.4909, 0.9047], ["O", "2a", 0.9839, 0.1727, 0.1795], ["N", "2a", 0.0645, 0.2618, 0.6513]], "relaxed_in": "r²SCAN+rVV10", "starting_structure": "a measured one from the Crystallography Open Database"}, "values": {"mean_charges_e": {"C": 0.09, "H": 0.06, "O": -1.25, "N": -1.34}, "charges_of_unlike_sites_e": {"C1": -0.03, "C2": 1.51, "C3": 0.35, "C4": -0.03, "C5": -0.03, "C6": -0.05, "C7": 0.0, "C8": -0.01, "C9": -0.02, "C10": -0.03, "C11": -0.01, "C12": -0.04, "C13": 0.0, "C14": -0.05, "C15": -0.02, "C16": -0.04, "H1": 0.5, "H2": 0.03, "H3": 0.03, "H4": 0.06, "H5": 0.04, "H6": 0.02, "H7": 0.03, "H8": 0.01, "H9": 0.0, "H10": 0.03, "H11": 0.03, "H12": 0.04, "H13": 0.04, "H14": 0.05, "H15": 0.07, "H16": 0.04, "H17": 0.06}, "mean_basin_volumes_Å3": {"C": 10.2, "H": 6.3, "O": 16.5, "N": 13.0}}, "ground_state": {"method": "r²SCAN+rVV10", "program": "our DFT code", "energy_above_hull_meV_per_atom": 124, "magnetic_order": "none"}, "notes_on_the_results": {"notes": ["The remaining notes are on the crystal's structure and ground state.", "Its volume ends 8% smaller than in the measured structure from which it began. The calculation leaves out thermal and zero-point expansion."]}, "run_times": {"this_property": ["Our DFT code, r²SCAN+rVV10 single point with Bader charges (70 atoms, 72 k-points): 34 s on 16 vCPUs (Intel Xeon)."]}}